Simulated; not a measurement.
{"formula": "Zr4GeSi", "space_group": "P4/mcc", "property": "surface energy and work function", "of": {"face": "(1 0 0)", "terminations": ["Ge, with Zr at 1.06 Å beneath it as cut", "Zr, with Zr at 1.24 Å and Si at 2.26 Å beneath it as cut"]}, "method": {"name": "r²SCAN on a slab", "program": "dft", "known_error": "In our r²SCAN tests, work functions were 0.2 eV too low on average and up to 0.7 (37 faces of 16 crystals), and five elements' mean surface energies within 21% of measurement; compounds' are untested."}, "notes": ["The surface stress is rough: in our test on one face of a metal, it went from 0.8 to 1.9 N/m with the mesh and the thickness.", "The cut breaks 28.1 Zr–Zr (2.95 to 3.58 Å) and 22.5 Zr–Ge (2.87 Å) bonds per nm², for the two new faces together.", "The slab's two sides differ, so its energy and stress are their means, and any pair of numbers is in the order of the terminations.", "The slab is bare and stoichiometric. A learned potential (PET-OMat) chose its cut and starting positions, from which r²SCAN relaxed it, with its middle held. A reconstruction may have been missed, and no other thickness was tried."], "structure": {"cell": {"a": 6.651, "c": 5.349}, "sites": [["Zr", "8m", 0.1597, 0.3459, 0], ["Ge", "2a", 0, 0, 0.25], ["Si", "2c", 0.5, 0.5, 0.25]], "relaxed_in": "r²SCAN", "starting_structure": "a calculated one from the Alexandria database", "slab": {"atoms": 24, "thickness_A": 13.3, "surface_cell": {"a": 5.35, "b": 6.65, "gamma": 90.0}}}, "values": {"mean_surface_energy_J_per_m2": 2.41, "work_function_eV": [4.57, 3.42], "mean_tensile_surface_stress_averaged_over_directions_N_per_m": 2.1, "outer_atoms_move_out_from_slab_middle_A": [{"Ge": -0.08}, {"Zr": -0.14}]}, "ground_state": {"method": "r²SCAN", "program": "dft", "energy_above_hull_meV_per_atom": 1, "magnetic_order": "none"}, "notes_on_the_results": {"notes": ["Another cut of this face gives 2.29 J/m²."]}, "run_times": {"this_property": ["The learned potential PET-OMat, first guess at the structure, which DFT may not use (12 atoms): 6 s on 4 vCPUs (Intel Xeon).", "The learned potential PET-OMat, screening and relaxations of candidate slabs, 4 runs (at most 112 atoms): from 31 s (1 face) to 2.9 min (13 faces) on 16 vCPUs (AMD EPYC), summing to 4.8 min.", "r²SCAN relaxation in a fixed cell, 5 runs (cell with vacuum): from 27 s (24 atoms, 36 k-points, 5 steps) to 2.7 min (36 atoms, 30 k-points, 5 steps) on 16 vCPUs, summing to 6.1 min.", "r²SCAN single point, 10 runs: from 14 s (12 atoms, 1,053 k-points) to 76 s (48 atoms, 45 k-points, cell with vacuum) on 16 vCPUs (AMD EPYC), summing to 6.3 min.", "Together these used 4.6 vCPU-hours.", "These runs were for 5 cuts of its faces together."]}}